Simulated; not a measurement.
{"film": "amorphous GeO₂", "guest": "Ti", "charge": "+2", "method": "Plane-wave PAW DFT in our DFT code, at Γ, in fixed periodic cells with one added atom of the guest. Many starts were proposed by a learned potential, and r²SCAN found every structure here, with a cutoff of 330 eV, coarse grids and a held total spin. Energies are single points at those structures, with a free spin and the program's search for lower electronic states, in r²SCAN, r²SCAN+rVV10 and PBEsol at 570 eV, and in HSE06 and DD-PBE0 at 510 eV. (The cutoffs are smooth, and the program's warnings quote their upper ends, 10% higher.) Another method may prefer another site, spin or path than r²SCAN's. DD-PBE0 is PBE0 with 1/ε∞ of exact exchange, here 0.4. A full shell with a wide gap was tested for a magnetic state only in r²SCAN. There is no spin–orbit coupling, and no thermal or zero-point term. A cell's highest filled and lowest empty Kohn–Sham levels are given where they lie at the guest, shifted for its images, which can put them outside the gap.", "cells": "The film is modelled by 6 periodic cells, with no surface, which were chosen from 11 for a low energy and a wide gap. First the learned potential PET-MAD-S 1.6 quenched them from the melt at a median rate of about 60 K/ps, with springs to keep hot anions from pairing. r²SCAN, in an earlier build of our DFT code, then aged each by keeping whichever of over 100 local disturbances lowered it, and r²SCAN+rVV10 relaxed it to zero stress. This record uses 2 of them.", "check_against_measurements": "This film and charge haven't been checked. In the method's main check, which it missed, singly charged ions' barriers in SiO₂ and As₂Se₃ were about a quarter too low. Six looser comparisons were from 56% too low to 31% too high, and four disputed or doubtful measurements were missed by factors of 2 to 9.", "known_errors": "Cells' barriers scatter by a median 21% of their mean. A missed chain leaves a barrier too high, and a missed site too low. Searched twice as hard from another seed, 11 barriers under 2.8 eV moved by a mean of 7% (37% at worst). Higher ones are usually too high: 11 moved by a mean of 12% (39% at worst), mostly downwards. The RPA, at r²SCAN's structures, differed from 113 full shells' barriers by a mean of 4%, and VASP's r²SCAN from 14 barriers by 1%. In cells four times as large, 9 barriers at charge +1 moved by a mean of 1.4%, and 3 other saddles weren't found again. Real films have rarer and deeper traps, and other defects, than a few small cells do.", "film_alone": {"atoms_in_a_cell": {"Ge": 36, "O": 72}, "density_g_per_cm3": 3.45, "r²SCAN_permittivity_at_Γ_as_a_median_of_three_cells": {"static": 5.12, "optical": 2.5}, "gap_at_Γ_eV": {"r²SCAN": 4.08, "r²SCAN+rVV10": 4.04, "PBEsol": 3.39, "HSE06": 5.33, "DD-PBE0": 7.73}}, "definitions": "A cell's barrier is the highest top on the lowest chain of hops found that takes the guest from its lowest site to a site at least 10 Å away, and counts from the lowest site. The search, in r²SCAN, pulled the guest from the low sites in many directions, ran elastic bands between some of them, converged the saddles that mattered, and relaxed to both sides of each. The other methods were run only at the first site and r²SCAN's one or two highest tops, so they can miss their own highest. It's that atom's own barrier, with no field and no other defect. The charge is the whole cell's, and the barrier has no correction for its images. The film's strain energy is that of its atoms as they stand, with the guest taken away, over the untouched film. Its lasting change compares the last site with the first, each emptied and relaxed. Two of the film's atoms count as bonded up to 0.33 Å over their covalent radii's sum, unless both are Si, Ge, B or P and they share two or more N, O or C neighbours. A bond is listed as broken or made only if their distance also changes by over 0.5 Å, and a metal's contacts with metals, Si or Ge aren't listed.", "this_charge's_mean_energy_over_the_stablest_at_mid-gap_eV": {"r²SCAN": 0.0, "HSE06": 0.0}, "mean_barrier_eV": {"r²SCAN": 3.99, "r²SCAN+rVV10": 3.98, "PBEsol": 3.8, "HSE06": 4.13, "DD-PBE0": 4.3}, "methods_spread_percent_of_r²SCAN's": 13, "methods_agree_on_the_cells'_order": true, "rates": {"about": "log₁₀ of the rate a second of such a move, from each method's mean barrier, with an assumed prefactor of 10¹³ a second, no field, and the film and the charge unchanged. An error of 0.2 eV is 1.5 powers of ten at 400 °C.", "100 °C": {"r²SCAN": -40.9, "r²SCAN+rVV10": -40.8, "PBEsol": -38.3, "HSE06": -42.8, "DD-PBE0": -45.1, "r²SCAN's_slowest_and_fastest_cells": [-43.5, -38.2]}, "400 °C": {"r²SCAN": -16.9, "r²SCAN+rVV10": -16.8, "PBEsol": -15.5, "HSE06": -17.9, "DD-PBE0": -19.2, "r²SCAN's_slowest_and_fastest_cells": [-18.3, -15.4]}}, "by_cell": {"cell 1": {"search": "7 paths that a learned potential proposed, 282 pulls (93 of them drawing together atoms of the film that had lost a bond) and 5 bands met 204 sites and 33 converged saddles, in 13,629 force calls, of which the last 7,639 gained little or nothing.", "barrier_eV": {"r²SCAN": 3.79, "r²SCAN+rVV10": 3.76, "PBEsol": 3.74, "HSE06": 4.0, "DD-PBE0": 4.24}, "r²SCAN": {"lowest_site": {"film's_bonds_changed": {"broken": {"Ge–O": 2}, "made": {"Ge–O": 1}}, "neighbours_Å": "O 1.76, O 1.77, O 1.96, O 2.05, O 2.08", "guest's_Bader_charge_e": 2.31, "cell's_moment_μB": 0, "highest_filled_level": {"over_the_film's_valence_edge_eV": -0.73, "share_on_the_guest": 0.01}, "lowest_empty_level": {"over_the_film's_valence_edge_eV": 2.71, "share_on_the_guest": 0.52}, "film's_strain_energy_eV": 8.62, "atoms_within_3.6_Å_of_the_guest_xyz": "O -1.75 0.00 -0.17; O 0.28 1.59 0.72; O 1.00 0.27 -1.66; O 0.10 -1.14 1.71; O 0.42 -1.93 -0.65; Ge 0.39 -2.78 0.89; Ge 0.88 -1.56 -2.51; Ge -0.95 2.88 0.70; Ge -3.13 -0.78 0.62; Ge -1.13 -0.82 3.05; Ge 1.45 1.61 -2.81; O -1.61 3.03 -0.91"}, "highest_top": {"distance_from_the_lowest_site_Å": 7.4, "film's_bonds_changed_since_then": {"broken": {"Ge–O": 4}, "made": {"Ge–O": 4}}, "neighbours_Å": "O 1.65, O 1.90, O 2.03, O 2.09, O 2.77", "guest's_Bader_charge_e": 2.22, "cell's_moment_μB": 0, "lowest_empty_level": {"over_the_film's_valence_edge_eV": 1.65, "share_on_the_guest": 0.77}, "film's_strain_energy_eV": 8.75, "atoms_within_3.6_Å_of_the_guest_xyz": "O -0.08 0.94 1.35; O -1.06 -1.32 0.86; O -1.48 0.95 -1.02; O 2.00 -0.23 0.56; O 0.22 -0.89 -2.61; Ge 1.73 0.58 2.25; O 0.15 2.92 -0.38; Ge -0.84 -1.23 2.75; Ge -0.78 2.49 -1.76; O 0.83 -0.84 2.97; Ge -3.22 0.33 -1.03; Ge -2.45 -2.35 0.18; Ge 1.22 0.45 -3.24; O -2.96 -1.41 -1.20; O 2.65 0.30 -2.27; O 2.01 2.27 1.79; O 0.18 1.82 -3.04"}, "hops": [{"top_eV": 2.55, "top_is": "the highest point of a pull or a band, as no saddle converged", "neighbours_at_the_top_Å": "O 1.65, O 1.94, O 2.03, O 2.25, O 2.27", "next_site_eV": 1.28, "neighbours_there_Å": "O 1.60, O 2.01, O 2.01, O 2.01, O 2.23", "guest_moves_Å": 2.5, "film's_largest_move_Å": 2.9, "lesser_sites_passed": 1}, {"top_eV": 2.17, "neighbours_at_the_top_Å": "O 1.68, O 1.91, O 1.95, O 2.01, O 2.35, O 2.80", "next_site_eV": 1.09, "neighbours_there_Å": "O 1.77, O 1.78, O 1.90, O 2.12, O 2.15", "guest_moves_Å": 1.5, "film's_largest_move_Å": 2.1}, {"top_eV": 3.15, "top_is": "the highest point of a pull or a band, as no saddle converged", "neighbours_at_the_top_Å": "O 1.83, O 1.90, O 1.99, O 2.03, O 2.23, O 2.66", "next_site_eV": 1.99, "neighbours_there_Å": "O 1.64, O 1.93, O 2.02, O 2.04, O 2.30", "guest_moves_Å": 2.8, "film's_largest_move_Å": 4.8, "lesser_sites_passed": 1}, {"top_eV": 2.84, "neighbours_at_the_top_Å": "O 1.62, O 1.95, O 2.01, O 2.25, O 2.39, O 2.62", "next_site_eV": 2.21, "neighbours_there_Å": "O 1.60, O 2.00, O 2.04, O 2.07, O 2.14", "guest_moves_Å": 1.4, "film's_largest_move_Å": 0.8}, {"top_eV": 3.79, "neighbours_at_the_top_Å": "O 1.65, O 1.90, O 2.03, O 2.09, O 2.77", "next_site_eV": 2.33, "neighbours_there_Å": "O 1.60, O 1.99, O 2.03, O 2.05, O 2.27", "guest_moves_Å": 2.6, "film's_largest_move_Å": 3.9, "lesser_sites_passed": 4}, {"top_eV": 3.33, "neighbours_at_the_top_Å": "O 1.59, O 2.04, O 2.13, O 2.35, O 2.43, O 2.57", "next_site_eV": 2.5, "neighbours_there_Å": "O 1.59, O 2.06, O 2.20, O 2.20, O 2.20, O 2.22", "guest_moves_Å": 2.2, "film's_largest_move_Å": 1.6, "lesser_sites_passed": 2}], "film's_bonds_changed_at_the_end": {"broken": {"Ge–O": 4}, "made": {"Ge–O": 3}}, "lasting_change_in_the_film_eV": 2.0}}, "cell 2": {"search": "6 paths that a learned potential proposed, 415 pulls (165 of them drawing together atoms of the film that had lost a bond) and 11 bands met 285 sites and 39 converged saddles, in 23,192 force calls, of which the last 7,409 gained little or nothing.", "barrier_eV": {"r²SCAN": 4.18, "r²SCAN+rVV10": 4.2, "PBEsol": 3.86, "HSE06": 4.26, "DD-PBE0": 4.37}, "r²SCAN": {"lowest_site": {"film's_bonds_changed": {"broken": {"Ge–O": 3}, "made": {"Ge–O": 3}}, "neighbours_Å": "O 1.79, O 1.80, O 1.83, O 2.05, O 2.27", "guest's_Bader_charge_e": 2.31, "cell's_moment_μB": 0, "highest_filled_level": {"over_the_film's_valence_edge_eV": -0.89, "share_on_the_guest": 0.01}, "film's_strain_energy_eV": 9.58, "atoms_within_3.6_Å_of_the_guest_xyz": "O 1.26 1.26 0.00; O -1.46 0.53 -0.91; O -0.76 -0.21 1.65; O 0.28 -2.03 -0.05; O 0.99 -0.61 -1.95; Ge 1.46 -2.24 -1.39; Ge -3.09 -0.04 -0.60; O -1.27 2.80 0.99; Ge -2.29 -0.90 2.14; O -2.48 -1.90 -0.96; Ge 1.76 2.56 -1.13; Ge -1.36 -3.26 -0.09; Ge 1.30 0.54 -3.28"}, "highest_top": {"distance_from_the_lowest_site_Å": 2.7, "film's_bonds_changed_since_then": {"broken": {"Ge–O": 3}, "made": {"Ge–Ge": 1, "Ge–O": 1}}, "neighbours_Å": "O 1.75, O 1.93, O 1.94, O 2.05, O 2.10, O 2.19", "guest's_Bader_charge_e": 2.24, "cell's_moment_μB": 0, "highest_filled_level": {"over_the_film's_valence_edge_eV": 0.48, "share_on_the_guest": 0.09}, "lowest_empty_level": {"over_the_film's_valence_edge_eV": 2.39, "share_on_the_guest": 0.7}, "film's_strain_energy_eV": 10.13, "atoms_within_3.6_Å_of_the_guest_xyz": "O 0.44 -0.58 -1.59; O 1.00 1.48 0.74; O 1.09 -1.14 1.12; O -1.71 0.69 -0.88; O -1.10 -1.78 0.17; O -1.25 0.83 1.59; Ge -0.47 -2.24 -1.53; Ge -0.14 -2.35 1.57; Ge 0.19 1.55 2.37; Ge -2.68 1.18 0.56; Ge 2.25 -2.10 -0.69; O 3.28 -0.61 -0.54; Ge 2.16 2.62 -0.06; O -1.97 -1.60 -2.28; O 2.40 1.86 -1.60; Ge -1.98 1.06 -2.66"}, "hops": [{"top_eV": 4.18, "neighbours_at_the_top_Å": "O 1.75, O 1.93, O 1.94, O 2.05, O 2.10, O 2.19", "next_site_eV": 0.29, "neighbours_there_Å": "O 1.78, O 1.79, O 1.83, O 2.05, O 2.12", "guest_moves_Å": 3.1, "film's_largest_move_Å": 3.6, "lesser_sites_passed": 4}, {"top_eV": 3.29, "neighbours_at_the_top_Å": "O 1.80, O 1.81, O 1.83, O 2.09, O 2.24", "next_site_eV": 1.57, "neighbours_there_Å": "O 1.78, O 1.80, O 2.03, O 2.04, O 2.06", "guest_moves_Å": 2.7, "film's_largest_move_Å": 2.2, "lesser_sites_passed": 1}, {"top_eV": 4.14, "neighbours_at_the_top_Å": "O 1.71, O 1.95, O 2.01, O 2.11, O 2.25, O 2.40", "next_site_eV": 2.23, "neighbours_there_Å": "O 1.78, O 1.85, O 1.90, O 1.98, O 2.14", "guest_moves_Å": 1.4, "film's_largest_move_Å": 2.1}, {"top_eV": 3.6, "neighbours_at_the_top_Å": "O 1.77, O 1.84, O 1.89, O 2.03, O 2.19", "next_site_eV": 1.56, "neighbours_there_Å": "O 1.77, O 1.83, O 1.88, O 2.09, O 2.10", "guest_moves_Å": 0.3, "film's_largest_move_Å": 4.2}, {"top_eV": 3.58, "neighbours_at_the_top_Å": "O 1.69, O 1.74, O 2.09, O 2.18", "next_site_eV": 2.29, "neighbours_there_Å": "O 1.60, O 1.82, O 2.14, O 2.25, O 2.43", "guest_moves_Å": 4.7, "film's_largest_move_Å": 4.7, "lesser_sites_passed": 5}, {"top_eV": 3.84, "neighbours_at_the_top_Å": "O 1.60, O 1.96, O 2.02, O 2.11, O 2.59, O 2.81", "next_site_eV": 3.71, "neighbours_there_Å": "O 1.60, O 1.97, O 1.98, O 2.03, O 2.75, O 2.82", "guest_moves_Å": 4.1, "film's_largest_move_Å": 5.3, "lesser_sites_passed": 2}], "film's_bonds_changed_at_the_end": {"broken": {"Ge–O": 6}, "made": {"Ge–O": 5}}, "lasting_change_in_the_film_eV": 5.33}}}, "doubts": ["Some of these results are doubtful; see the notes after them."], "notes_on_the_results": {"doubts": ["In cell 1 the guest leaves the film damaged, so a lower way probably exists, which may be a collective one.", "In cell 2 the guest leaves the film damaged, so a lower way probably exists, which may be a collective one."]}, "run_times": ["further relaxations at one charge, in r²SCAN at the searches' cutoff, in our DFT code, 2 runs (109 atoms): 90 to 94 s each on one H100.", "a stretch of the search for hops, in r²SCAN at the searches' cutoff, in our DFT code, 4 runs (109 atoms): 351 to 1,672 s each on one H100.", "searches for saddles and their ends with a learned potential, and not DFT, 4 runs (109 atoms): 643 to 825 s each on one shared H100.", "saddles from proposed paths, in r²SCAN at the searches' cutoff, in our DFT code, 2 runs (109 atoms): 250 to 264 s each on one H100.", "bands that could complete a lower chain, in r²SCAN at the searches' cutoff, in our DFT code (109 atoms): 24 s on one H100.", "single points in r²SCAN, with the search for lower states, in our DFT code, 8 runs (108 to 109 atoms): 252 to 1,685 s each on 8 vCPUs (AMD EPYC 9755).", "single points in r²SCAN, then r²SCAN+rVV10, then PBEsol, with the search for lower states, in our DFT code, 5 runs (109 atoms): 241 to 358 s each on 8 vCPUs (AMD EPYC 9755).", "single points in HSE06, then DD-PBE0, with the search for lower states, in our DFT code, 5 runs (109 atoms): 31 to 45 s each on one H100.", "relaxations of the film with the guest taken out, in r²SCAN at the searches' cutoff, in our DFT code, 2 runs (108 atoms): 970 to 1,232 s each on 4 vCPUs (AMD EPYC 9755).", "a stretch of the search for hops, in r²SCAN at the searches' cutoff, in our DFT code (109 atoms): 7,740 s on 16 vCPUs (AMD EPYC 9755)."]}